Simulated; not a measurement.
{"film": "amorphous In–Ga–Zn oxide (In:Ga:Zn = 2:2:1)", "defect": "one added H", "series": "Added H atoms in amorphous In–Ga–Zn oxide (In:Ga:Zn = 2:2:1), from site to site", "method": "Plane-wave PAW DFT in our DFT code, at the one k-point (¼, ¼, ¼) and at the film's own fixed lattice. r²SCAN found the structures, with the middle of a smooth cutoff at 330 eV in the searches and then at 540 eV. HSE06, DD-PBE0 and HISS are single points at those structures, at 510 eV. DD-PBE0 has 1/ε∞ = 0.278 of exact exchange, by the film's calculated ε∞, and HISS is a double range-separated hybrid. An even number of electrons was relaxed without spin, and then tested for a lower magnetic state in r²SCAN, but in the hybrids only at saddles with a narrow gap. \"HSE06, relaxed\" is no single point, but has each structure converged again in HSE06. At each charge DFT relaxed starting structures about the site, and for a full shell that stayed there a learned potential proposed more. The lowest form at the site was taken, which needn't be the lowest in the cell. Where hops were searched, it then settled, step by step, into any lower minimum that it reaches with its electrons kept, either over less than 0.2 eV or, if that minimum is no hop away, by a way no higher than its lowest hop. Values are for the settled form unless they say otherwise. H was searched throughout one sphere, of radius 3.5 Å about an O, so its forms lie at different places. At +1 it's a hydroxyl. At −1 it was searched as H⁻ on metal, and separately as a hydroxyl beside two electrons that metals trap within 4.2 Å of the H, and a level takes the lower of those in each method unless it says otherwise. That second search mostly began by drawing two metals together as the O between them made way. It had no learned potential, hops or settling, so how fast its form arises is unknown, and charge 0 wasn't started from it. A formation energy has the Fermi level at the conduction edge, counts O from ½O₂ and H from ½H₂ at rest, and has Kumagai and Oba's correction for a charge's images. A level (q/q′) is the Fermi level at which those charges tie. Levels are counted from the same method's conduction edge in the perfect cell, with its atoms at rest, so a negative one is in the gap and a positive one in the band. That edge is at Γ, from a 2×2×2 mesh. Electrons that spread over more than a quarter of the atoms are the band's, and give no value. Atoms' shares and charges, lengths and harmonic wavenumbers are r²SCAN's. A free energy adds the ideal gas and three modes for each atom that comes or goes, and no other change in the film's vibrations or edges. To see whether the glass itself had relaxed, each full shell's form was undone, with any missing O put back in the best of up to 25 holes. A form one hop away wasn't, and may include such a gain. It's the end of one of the lowest few hops, and others may end lower. In, Ga and Zn count as bonded to O within 2.65, 2.35 and 2.5 Å, and to H within 2.45, 2.2 and 2.25. A bond to O is broken or made if it passes that by 0.15 Å on both sides. Coordinates are in Å from the O, the vacant site, the H or the middle of two H.", "film's_making": "The film is modelled by 8 cubic, periodic and stoichiometric cells of 168 atoms, with no surface and no hydrogen of their own. A learned potential cooled each from a melt, at 10 K/ps from 1,900 to 700 K, at no pressure. r²SCAN relaxed the cells to zero pressure, though a cube keeps a shear stress of about 1 GPa, and aged them: it put a vacancy (neutral, and +2) or a proton at each O, or a hydride beside each metal atom, relaxed, undid that and relaxed again, and kept any form that was over 0.04 eV lower with no O–O or metal–metal bond. A wider search can still find lower ones. A sputtered or ALD film isn't made so, and its structure may differ.", "known_errors": "At 34 sites r²SCAN's search was repeated with twice the effort and another seed. Of their 60 forms, 49 kept their energy within 0.05 eV. Seven came out lower, by up to 0.4 eV (about 30% of r²SCAN's gap), and four higher, by up to 0.75. Forms in five compositions were relaxed again in cells eight times as large, in r²SCAN at the lower cutoff and with no new search. Some bare vacancies then gave their electrons to the band, and fell by 0.4 to 1.5 eV (30% of r²SCAN's gap or more), so the small cell can hold forms that a film wouldn't. They were all three neutral ones whose filled level lay within 0.3 eV of the conduction edge, three of 13 from there to 0.7, and seven of nine at +1 within 0.6, but none of 13 deeper forms. With electrons kept at the defect, 39 levels moved by 0.05 eV (root mean square; 4% of that gap), and 81 formation energies by 0.06, but 20 others, in which more than five atoms move over 0.5 Å, by 0.18 (15%). At the same structures, 16 r²SCAN levels differed in VASP by 0.04 eV, and 40 formation energies by 0.07 (root mean squares; 3 and 5% of the gap). From each method's conduction edge, 29 levels lay on average 0.57 eV higher in r²SCAN than in the RPA with G₀W₀'s edge, and 0.40 higher in HSE06 (19 and 14% of G₀W₀'s gap). DD-PBE0's and HISS's differed from the RPA's by 2 and 5% of it (root mean squares), though their gaps are 17% wider. Those tests were made before the hydroxyl was searched at −1. With about twice the starts its energy stayed within 0.05 eV at 17 of 24 sites, fell at six, by up to 0.3 eV (about 25% of r²SCAN's gap), and rose at one, by 0.4. A site then also starts from the whole cell's other minima, which lowered about one in eight, by a median of 0.3 eV and up to 1.2. Others may be missed by as much. In cells eight times as large, 20 forms with two electrons trapped beside one H were relaxed again too. Five of the nine whose filled level lay over r²SCAN's conduction edge or within 0.3 eV of it gave them to the band, but none of 11 deeper ones. With their electrons kept, their levels moved by 0.05 eV (root mean square; 3% of r²SCAN's gap). With the hydroxyl, 13 r²SCAN levels differed in VASP by 0.02 eV (2% of the gap), and 11 lay on average 0.57 eV over the RPA's, HSE06's 0.36 over, DD-PBE0's 0.04 under and HISS's 0.06 over (19, 12, 1 and 2% of G₀W₀'s gap). The correction for images puts its whole charge at the H, which by a model of two point charges lowers its level by about 0.02 eV.", "lab_check": "We found no measured thermodynamic level or formation energy of this defect in an amorphous film, so those and their trends with composition are unchecked. r²SCAN and HSE06 make H a shallow donor in crystalline ZnO, In₂O₃ and β-Ga₂O₃, as H or muonium is observed to be, while DD-PBE0 and HISS put its (+1/−1) level 0.3 eV under β-Ga₂O₃'s conduction edge. In dense amorphous InGaZnO₄ each method makes the lowest H⁺ stabler than the lowest H⁻ up to the conduction edge, in all eight cells, and in HSE06 no neutral atom was stable at any of 58 sites, as measured carriers and muons imply. A hydroxyl beside two trapped electrons, which was searched after that check, is stabler than the cell's lowest H⁺ at the edge in one of them in DD-PBE0 and HISS, and in none in r²SCAN or HSE06. With no bar set, H⁻'s filled level there (at the 50 or so sites where it stood out from the valence band) was on average 27% shallower in HSE06 than a measured state that grows with H but may be OH's, and 3 to 6% deeper in HISS and DD-PBE0. Five of hydrogen's harmonic wavenumbers in crystalline ZnO and In₂O₃ were 5.3% from measured ones in r²SCAN (root mean square, with the stretches' anharmonicity taken out), which just misses our bar of 5%. HSE06's gap of amorphous InGaZnO₄ is 21% under measured ones, and DD-PBE0's and HISS's are 8 to 9% over.", "cell": {"atoms": "In28 Ga28 Zn14 O98", "side_Å": 13.07, "film's_density_g/cm³": 5.88}, "site": "cell 4, site 114, an O that was chosen at random, apart from its cell's others", "cell's_gap_eV": {"r²SCAN": 1.61, "HSE06": 2.73, "DD-PBE0": 3.7, "HISS": 3.65, "HSE06, relaxed": 2.79}, "calculated_static_permittivity_in_the_correction": 12.5, "charges": [{"charge": "+1", "starting_structures": "53, of which 12 went to another place or bonding", "hydrogen_is": "a hydroxyl", "hydrogen": [{"nearest_O_Å": 1.01, "next_O_Å": 1.49, "between_those_O_Å": 2.49, "nearest_O's_metals": "Ga at 1.82 Å (4 O), In at 2.13 Å (6 O)", "Bader_charge_e": 0.62}], "from_the_chosen_site_Å": 3.25, "film's_change": {"furthest_move": "Ga by 0.76 Å", "move_over_0.5_Å": "3 Ga, 1 Zn and 2 O", "bonds_broken": "1 In–O, 2 Ga–O and 2 Zn–O", "bonds_made": "1 In–O, 3 Ga–O and 1 Zn–O"}, "atoms_within_3.5_Å_xyz": "H 0.00 0.00 0.00; O 0.59 -0.15 0.80; O -0.73 0.37 -1.24; Ga -0.18 2.09 -0.87; Ga -0.06 -1.65 1.58; Zn 0.42 -0.90 -2.15; Zn -2.38 -0.39 -0.64; O -1.44 -2.08 0.39; In 2.55 0.53 0.33; O 1.67 2.01 -0.83; O -0.55 2.79 0.79; O 2.37 -0.98 -1.53; O -2.95 1.60 0.06; O -0.20 -0.97 3.30", "H's_wavenumbers_cm⁻¹": [2751, 1356, 990], "formation_energy_eV": {"r²SCAN": -0.45, "HSE06": -0.23, "DD-PBE0": 0.18, "HISS": 0.1, "HSE06, relaxed": -0.18}, "of_which_the_images'_correction_in_r²SCAN_eV": 0.08}, {"charge": "0", "searched_without": "any start from the hydroxyl beside trapped electrons, which with one electron may be a form too, and the lowest", "starting_structures": "2, of which 1 trapped their charge elsewhere in the film and 1 gave electrons to the conduction band", "no_form": "r²SCAN found none here, and the hybrids weren't tried."}, {"charge": "−1", "searched_as": "H⁻ on metal", "starting_structures": "45, of which 7 went to another place or bonding and 7 gave electrons to the conduction band", "hydrogen_is": "H on metal", "hydrogen": [{"nearest_O_Å": 2.739, "its_metals": "Ga at 1.57 Å (3 O)", "Bader_charge_e": -0.42}], "from_the_chosen_site_Å": 3.6, "film's_change": {"furthest_move": "O by 2.43 Å", "move_over_0.5_Å": "3 O and 1 Ga", "bonds_broken": "3 Ga–O and 3 Zn–O", "bonds_made": "1 In–O and 1 Ga–O"}, "atoms_within_3.5_Å_xyz": "H 0.00 0.00 0.00; Ga 1.10 0.36 1.06; Ga 0.03 -0.05 -2.38; Zn -1.96 1.49 -0.31; O -1.40 1.06 -2.10; O 0.36 0.07 2.76; O 1.90 -0.14 -2.03; O 1.50 2.17 0.97; O 2.58 -0.79 1.21; O 1.10 -2.65 -0.94; O -2.69 0.64 1.23; Zn -1.60 -0.14 2.59; O -2.60 -1.22 -1.12; O -0.41 -1.75 -2.98", "H's_wavenumbers_cm⁻¹": [1841, 666, 603], "formation_energy_eV": {"r²SCAN": 0.85, "HSE06": 0.84, "DD-PBE0": 0.44, "HISS": 0.5, "HSE06, relaxed": 0.8}, "of_which_the_images'_correction_in_r²SCAN_eV": 0.11, "to_add_for_a_free_energy_eV": {"for its H, against 0.05 bar of H₂": {"100 °C": 0.31}}}, {"charge": "−1", "searched_as": "a hydroxyl beside two trapped electrons", "starting_structures": "99, of which 42 gave electrons to the conduction band, 23 went to another place or bonding and 1 trapped their charge elsewhere in the film", "hydrogen_is": "a hydroxyl", "hydrogen": [{"nearest_O_Å": 0.969, "next_O_Å": 2.32, "between_those_O_Å": 2.81, "nearest_O's_metals": "Zn at 1.99 Å (4 O), In at 2.26 Å (6 O), In at 2.47 Å (4 O)", "Bader_charge_e": 0.54}], "trapped_electrons": {"of_the_highest_filled_level": "In with 4 O has 28% (and gains 0.79 e), In with 5 O has 10% (and gains 0.26 e)", "closest_of_those_metals": "In–In at 2.80 Å, against 3.36 in the perfect film"}, "from_the_chosen_site_Å": 2.84, "film's_change": {"furthest_move": "O by 2.16 Å", "move_over_0.5_Å": "2 O and 2 Ga", "bonds_broken": "3 In–O, 1 Ga–O and 2 Zn–O", "bonds_made": "1 In–O, 2 Ga–O and 1 Zn–O"}, "atoms_within_3.5_Å_xyz": "H 0.00 0.00 0.00; O 0.85 -0.26 0.38; Zn -0.02 -1.69 1.44; O -1.50 -1.76 0.09; O 0.71 1.63 -1.64; In 1.12 2.19 0.53; In 2.13 -0.21 -1.49; Ga -1.12 -1.67 -1.73; Zn -1.33 1.60 -1.70; O 0.55 -1.33 -2.43; O -2.04 2.13 0.04; O -2.02 -0.22 -2.29; O -1.06 -1.01 3.00; O 3.25 1.20 0.08; Zn -3.28 -1.02 0.50", "H's_wavenumbers_cm⁻¹": [3680, 940, 724], "trapped_electrons'_Kohn–Sham_level_eV": {"r²SCAN": -0.61, "HSE06": -1.23, "DD-PBE0": -2.09, "HISS": -1.72, "HSE06, relaxed": -1.33}, "formation_energy_eV": {"r²SCAN": -0.15, "HSE06": -0.21, "DD-PBE0": -0.56, "HISS": -0.21, "HSE06, relaxed": -0.25}, "of_which_the_images'_correction_in_r²SCAN_eV": 0.07, "to_add_for_a_free_energy_eV": {"for its H, against 0.05 bar of H₂": {"100 °C": 0.45}}, "relaxed_at_+1,_in_r²SCAN_at_the_lower_cutoff": {"over_the_form_given_at_+1_eV": 0.15, "film's_furthest_atom_from_its_first_place_Å": 2.03}}], "level_(+1/−1)_from_the_conduction_edge_eV": {"r²SCAN": 0.15, "HSE06": 0.01, "DD-PBE0": -0.37, "HISS": -0.16, "HSE06, relaxed": -0.03}, "that_level_with_each_form_at_−1_eV": {"searched as H⁻ on metal": {"r²SCAN": 0.65, "HSE06": 0.54, "DD-PBE0": 0.13, "HISS": 0.2, "HSE06, relaxed": 0.49}, "searched as a hydroxyl beside two trapped electrons": {"r²SCAN": 0.15, "HSE06": 0.01, "DD-PBE0": -0.37, "HISS": -0.16, "HSE06, relaxed": -0.03}}, "stable_charge_at_the_conduction_edge,_before_any_hop": {"r²SCAN": "+1", "HSE06": "+1", "DD-PBE0": "−1", "HISS": "−1", "HSE06, relaxed": "−1"}, "those_methods_agree_on_it": false, "notes": ["At charge +1, the film doesn't go back once the defect is undone, but in r²SCAN stays 0.06 eV over where it began.", "In the first form at −1, it settled outside the places or the bonding that were searched, and the values are for where it went.", "In the first form at −1, the film doesn't go back once the defect is undone, but in r²SCAN stays 1.56 eV over where it began.", "In the second form at −1, the film doesn't go back once the defect is undone, but in r²SCAN stays 0.38 eV over where it began."], "note_on_the_runs": "A run of rough relaxations has up to four, with the time of all and the steps of the longest.", "run_times": ["rough r²SCAN relaxations of a search, in our DFT code, 32 runs (168 to 169 atoms): 49 to 546 s each on 8 vCPUs (AMD EPYC).", "relaxations with a learned potential, and not DFT, 2 runs (169 atoms): 7 s each on one shared H100.", "r²SCAN relaxation and single point, in our DFT code, 6 runs (168 to 169 atoms): 212 to 675 s each on 8 vCPUs (AMD EPYC, Intel Xeon).", "single points in HSE06, DD-PBE0, HISS, with the search for lower states, in our DFT code, 2 runs (168 to 169 atoms): 52 to 63 s each on one H200.", "HSE06 relaxation and single point, in our DFT code, 2 runs (169 atoms): 26 to 35 s each on one H100.", "r²SCAN force constants by finite differences, in our DFT code, 3 runs (169 atoms): 190 to 420 s each on 8 vCPUs (AMD EPYC).", "single points in HSE06, DD-PBE0, HISS, with the search for lower states, in our DFT code, 2 runs (169 atoms): 49 to 56 s each on one H100.", "HSE06 relaxation and single point, in our DFT code, 2 runs (168 to 169 atoms): 24 to 26 s each on one H200.", "the molecule H₂ in each method, in our DFT code (2 atoms): 50 s on one H200.", "rough r²SCAN relaxations of a search, in our DFT code, 27 runs (168 to 169 atoms): 309 to 3,822 s each on 4 vCPUs (AMD EPYC, Intel Xeon).", "r²SCAN relaxation and single point, in our DFT code (168 atoms): 19 s on one H200.", "single points in r²SCAN, HSE06, DD-PBE0, HISS, with the search for lower states, in our DFT code (168 atoms): 133 s on one H200.", "single points in HSE06, with the search for lower states, in our DFT code (168 atoms): 43 s on one H200."]}